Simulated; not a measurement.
{"formula": "Ca3AgAl8", "space_group": "R3m", "property": "Bader charges", "method": {"name": "r²SCAN, with Bader's analysis of the density", "program": "our DFT code", "known_error": "In our tests on over 100 crystals, our DFT code's and VASP's mean charges of an element differed by 0.01 e in the median, and by about 0.3 e at most, in perchlorates, where our DFT code's match a calculation with all the electrons."}, "notes": ["Sites are numbered by element in the order of the structure's list, and are given only where an element's atoms differ by 0.05 e or more.", "A Bader charge is not an oxidation state: in a salt it's usually smaller, and in an alloy it also counts how the atoms share the space.", "Our own script averages the atoms' charges, and gives any maximum of the density on a bond between two like atoms of a non-metal or metalloid to those atoms.", "Electrons between the atoms, as in an electride, count as an atom's unless the density has a maximum there."], "values": {"mean_charges_e": {"Ca": 1.28, "Ag": -0.54, "Al": -0.41}, "charges_of_unlike_sites_e": {"Al1": -0.38, "Al2": -0.44, "Al3": -0.39, "Al4": -0.44}, "mean_basin_volumes_Å3": {"Ca": 14.3, "Ag": 24.7, "Al": 22.3}}, "structure": {"cell": {"a": 5.599, "c": 27.18}, "sites": [["Ca", "3a", 0, 0, 0], ["Ca", "3a", 0, 0, 0.1273], ["Ca", "3a", 0, 0, 0.5069], ["Ag", "3a", 0, 0, 0.6465], ["Al", "3a", 0, 0, 0.3148], ["Al", "3a", 0, 0, 0.8139], ["Al", "9b", 0.1644, 0.8356, 0.3979], ["Al", "9b", 0.1673, 0.8327, 0.8982]], "relaxed_in": "r²SCAN", "starting_structure": "a calculated one from the Alexandria database"}, "ground_state": {"method": "r²SCAN", "program": "our DFT code", "energy_above_hull_meV_per_atom": 108, "magnetic_order": "none"}, "run_times": {"this_property": ["Our DFT code, r²SCAN single point with Bader charges (12 atoms, 392 k-points): 40 s on 4 vCPUs (Intel Xeon)."]}}